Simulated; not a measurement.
{"formula": "C18H10Br2N2O4", "space_group": "P2_1/c", "property": "effective masses", "method": {"name": "r²SCAN+rVV10 without spin–orbit coupling or phonons, as the bare bands' conductivity masses, averaged over each edge's carriers at 300 K", "program": "The DFT code and BoltzTraP2 26.3.1"}, "notes": ["A carrier's mass is the harmonic mean over directions.", "The distance to the next band is the least at one k-point, among the states within 0.1 eV of the edge.", "Values are capped at 50 mₑ. A heavier mass is only rough, and the interpolation's noise can make it far too light.", "Coordinates of k are in the reciprocal axes of the conventional cell."], "caution": "Some of these results are doubtful; see the notes after them.", "values": {"electron_mass_mₑ": 6.7, "electron_masses_by_direction_mₑ": {"along b": 2.2, "along a": "over 50", "normal to the ab plane": "over 50"}, "electron_density_of_states_mass_mₑ": 8.2, "effective_density_of_conduction_states_at_300_K_per_cm3": 5.9e+20, "conduction_bottom_at": "zone-boundary point k = (0.5, 0, 0)", "distance_to_the_next_conduction_band_eV": 0.0, "hole_mass_mₑ": 4.4, "hole_masses_by_direction_mₑ": {"along c": 2.1, "along b": 5.4, "normal to the bc plane": "over 50"}, "hole_density_of_states_mass_mₑ": 7.8, "effective_density_of_valence_states_at_300_K_per_cm3": 5.5e+20, "valence_top_at": "near k = (0.4, 0.16, −0.04)", "distance_to_the_next_valence_band_eV": 0.0}, "structure": {"cell": {"a": 12.166, "b": 3.802, "c": 17.828, "beta": 113.06}, "sites": [["C", "4e", 0.0106, 0.1537, 0.0761], ["C", "4e", 0.0938, 0.009, 0.9707], ["C", "4e", 0.1091, 0.1802, 0.051], ["C", "4e", 0.2996, 0.524, 0.855], ["C", "4e", 0.3096, 0.6781, 0.7888], ["C", "4e", 0.3999, 0.5098, 0.9302], ["C", "4e", 0.4187, 0.6694, 0.2943], ["C", "4e", 0.4821, 0.1787, 0.1346], ["C", "4e", 0.4881, 0.1574, 0.5648], ["H", "4e", 0.2164, 0.0913, 0.3515], ["H", "4e", 0.2335, 0.6869, 0.7311], ["H", "4e", 0.2561, 0.1685, 0.9825], ["H", "4e", 0.3974, 0.0677, 0.1296], ["H", "4e", 0.4223, 0.5443, 0.2407], ["O", "4e", 0.1829, 0.024, 0.9479], ["O", "4e", 0.2034, 0.1671, 0.5889], ["N", "4e", 0.3906, 0.1433, 0.4953], ["Br", "4e", 0.029, 0.1532, 0.6775]], "relaxed_in": "r²SCAN+rVV10", "starting_structure": "a measured one from the Crystallography Open Database"}, "ground_state": {"method": "r²SCAN+rVV10", "program": "dft", "energy_above_hull_meV_per_atom": 320, "magnetic_order": "none"}, "notes_on_the_results": {"notes": ["Electrons, whose edge lies at the zone-boundary point k = (0.5, 0, 0): 2.25 mₑ along b, 350 along a and 4300 normal to the ab plane, with a harmonic mean of 6.70. Their density-of-states mass, with all bands and valleys, is 8.17 mₑ. Two bands meet at the edge, to within 5 meV.", "Holes, whose edge lies at a point near k = (0.4, 0.16, −0.04): 2.08 mₑ along c, 5.40 along b and 69 normal to the bc plane, with a harmonic mean of 4.40. Their density-of-states mass, with all bands and valleys, is 7.82 mₑ. At the edge's own wavevector, the next band lies 0.17 eV lower. Among the states within 0.1 eV of the edge, that vertical distance falls to zero.", "HSE06 puts the valence top at zone-boundary point k = (0.5, 0, 0), so the holes' masses may differ from these.", "The remaining notes are on the crystal's structure and ground state.", "The crystal's relaxation began in space group P2_1 with 72 atoms in the primitive cell, and ended within 0.03 Å of the higher symmetry of space group P2_1/c.", "In our tests on crystals of molecules, so narrow a gap in r²SCAN+rVV10 was typically 25 to 40% narrower than HSE06's, which may itself be too narrow."], "on_the_method": {"known_error": "We have no test on crystals of molecules or on bands as narrow as its electrons' and holes', whose masses depend strongly on the functional, and whose real carriers often hop as small polarons."}}, "run_times": {"this_property": ["r²SCAN+rVV10 single point with band energies, 7 runs (72 atoms, 18 k-points): from 20 s (bands at 1 k-point) to 3.1 min (bands at 268 k-points) on 16 vCPUs, summing to 12 min.", "BoltzTraP2, band interpolation and Boltzmann transport (72 atoms, 6 bands, 499 irreducible k-points): 6 s on 4 vCPUs (AMD EPYC).", "Together these used 3.1 vCPU-hours."]}}